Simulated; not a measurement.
{"material": "PtGa₂ on CdZnTe₂(001)", "family": "semiconductors under one contact", "design": {"semiconductor": "CdZnTe2", "face": "(001)", "contact": "PtGa2"}, "name": "PtGa₂ on CdZnTe₂(001)", "semiconductor": "CdZnTe2", "semiconductor_face": "(001)", "contact": "PtGa2", "contact_structure": "fluorite type", "contact_space_group": "Fm-3m", "spin": "none, so any magnetic order is left out", "terminating_element": null, "segregated_element": null, "method": "Periodic cells of alternating semiconductor and contact, each with two interfaces and its own orientation of the contact, which takes the strain. The learned potential PET-MAD chose each cell's endings and arrangement. Our DFT code then relaxed all but the semiconductor's middle in r²SCAN (with that build's own PAW datasets, at 570 eV). That build's own runs of the bulk crystals set its energies and levels against tables of the crystals' lattices, energies of formation and HSE06 band edges. Those tables and the comparison with measurements were made beforehand, with older builds of our DFT code. A barrier joins r²SCAN's Fermi level to the bulk's HSE06 band edges through the electrostatic potential in that middle, with spin–orbit coupling in the valence edge. It and the interface energy are means of the cell's two interfaces. The interface energy is against the bulk semiconductor and the strained contact, whose strain energy is the learned potential's, at the chemical potentials given, which are in the middle of any range that is left free, and against the pure element for any added atoms. That with no reservoir has each cell at the potentials that favour it least, of those that the two crystals allow with the difference between the two mixed elements held as given. A relaxation has settled once its forces are under 0.12 eV/Å and the next step promises under 0.03 eV, or once they are under 0.35 eV/Å and two steps have gained under 0.03 eV.", "check_against_measurements": {"summary": "The calculated electron barriers were compared with 84 published values, for cleanly laid metals and a few silicides on 16 semiconductors, and their difference between two semiconductors under one contact was 0.42 eV off (root mean square), or 0.38 eV without two partly finished cases. Diamond, SiC, GaN and ZnO were then set aside, as their barriers had been 0.6 to 1.2 eV off in separate checks of changing the contact, and on the other eleven it was 0.30 eV off, against 0.58 eV for predicting none, with barriers that were 0.16 eV too low on average, and nearly 0.4 eV on ZnS, ZnTe and CdTe. The difference between two contacts on one III–V crystal was worse than predicting none, and so was that between two nitrides or other such compounds on Si or Ge. On Ge, counting a later comparison, six of the seven contacts that were calculated under 0.35 eV measure 0.49 to 0.60. The ordered alloys, InAs, GaSb, AlSb, AlP, BP, BAs, BeTe, CdSe, the polar faces of CdS, compound contacts on any of these but Si and Ge, hole barriers, interface energies and the effect of changing the face are unchecked.", "properties": {"electron barrier": {"bar": "missed, with an error in a change of 0.42 eV, against a bar of 0.40 and 1.50 for predicting no change, once two partly finished cases are counted", "least_change_taken_as_resolved": "0.45 eV"}}, "failed": {"a barrier's change between two contacts on one III–V crystal": "an error in a change of 0.22 eV, against a bar of 0.40 and 0.17 for predicting no change", "a barrier's change between two nitrides or other such compounds on Si or Ge": "an error in a change of 0.36 eV, against a bar of 0.40 and 0.26 for predicting no change"}}, "notes": ["every interface is clean and at 0 K; the search lets the outer 3 to 4 Å of each crystal mix, which for a reactive metal can take up most or all of the contact, as that may be only 11 Å thick", "the search is short and can miss the lowest arrangement, and the barriers have no image lowering or band bending", "the k-mesh is shifted to leave out the zone's centre, so states at a band's very edge aren't sampled; a negative barrier means that the Fermi level lies in the band, and its size is rough", "VASP supplied the band edges' small steps from the k-mesh to the true extrema, and the spin–orbit shift", "the two mixed elements' chemical potentials differ as the energies of formation of CdTe and ZnTe do, or as nearly as the contact allows", "CdZnTe₂ is an ordered crystal, which stands for the alloy with equal parts", "a parent compound's calculated gap is 0.2 to 0.4 eV too narrow, so this crystal's is probably narrower than the real alloy's"], "caution": "Some of these results are doubtful; see the notes after them.", "electron_barrier_eV": 0.73, "hole_barrier_eV": 0.75, "hse06_band_gap_eV": 1.48, "interface_energy_J_per_m2": 0.78, "interface_energy_with_no_reservoir_J_per_m2": 1.28, "values_are": "means over the cells", "cells_without_a_result": 0, "barrier_standard_error_eV": 0.08, "barrier_standard_error_is": "from the 0.14 eV by which such a contact's cells usually scatter", "chemical_potentials_against_the_elements_eV": {"Cd": -0.56, "Zn": -0.56, "Te": -0.56, "Pt": -0.95, "Ga": -0.47}, "cells": [{"contact_face": "(110)", "contact_strains_percent": [6.5, 0.4], "area_angstrom2": 79.8, "formula": "Cd16Ga42Pt21Te36Zn16", "electron_barrier_eV": 0.66, "hole_barrier_eV": 0.82, "interface_energy_J_per_m2": 0.83, "k_mesh": [4, 2, 1], "largest_force_eV_per_angstrom": 0.042, "relaxation_settled": true, "thickest_mixed_layer_angstrom": 0.0, "contact_atoms": 63, "contact_atoms_over_3.6_angstrom_from_the_semiconductors": 45, "structure_from_the_learned_potential": {"lattice_angstrom": [[4.468, 4.468, 0.0], [-8.936, 8.936, 0.0], [-3.99, 3.955, 41.59]], "species": ["Ga", "Ga", "Ga", "Ga", "Pt", "Pt", "Ga", "Pt", "Ga", "Ga", "Ga", "Ga", "Ga", "Pt", "Pt", "Ga", "Pt", "Ga", "Te", "Te", "Te", "Te", "Cd", "Cd", "Cd", "Cd", "Te", "Te", "Te", "Te", "Zn", "Zn", "Zn", "Zn", "Te", "Te", "Te", "Te", "Cd", "Cd", "Cd", "Cd", "Te", "Te", "Te", "Te", "Zn", "Zn", "Zn", "Zn", "Te", "Te", "Te", "Te", "Cd", "Cd", "Cd", "Cd", "Te", "Te", "Te", "Te", "Zn", "Zn", "Zn", "Zn", "Te", "Te", "Te", "Te", "Cd", "Cd", "Cd", "Cd", "Te", "Te", "Te", "Te", "Zn", "Zn", "Zn", "Zn", "Te", "Te", "Te", "Te", "Ga", "Pt", "Ga", "Pt", "Pt", "Ga", "Ga", "Ga", "Ga", "Ga", "Pt", "Ga", "Pt", "Pt", "Ga", "Ga", "Ga", "Ga", "Ga", "Ga", "Ga", "Pt", "Pt", "Pt", "Ga", "Ga", "Ga", "Ga", "Ga", "Ga", "Pt", "Pt", "Pt", "Ga", "Ga", "Ga", "Ga", "Ga", "Ga", "Pt", "Pt", "Pt", "Ga", "Ga", "Ga"], "cartesian_positions_angstrom": [[-1.559, 8.633, -16.969], [-4.532, 11.601, -16.947], [-3.868, 6.274, -16.933], [-6.798, 9.27, -16.914], [-3.476, 3.658, -16.838], [-6.431, 6.699, -16.873], [-0.926, 3.368, -16.738], [-0.424, 0.766, -16.67], [1.487, 5.443, -16.601], [0.981, 2.219, -15.146], [-0.294, 6.952, -15.074], [-2.431, 4.946, -14.988], [-5.214, 7.934, -15.042], [-2.761, 7.461, -14.989], [-5.545, 10.484, -14.946], [-3.104, 10.016, -14.94], [0.134, 4.528, -14.622], [3.972, 3.983, -14.451], [-7.005, 8.91, -12.917], [-1.559, 8.948, -12.851], [2.057, 4.567, -12.689], [-1.834, 4.418, -12.5], [2.172, 2.219, -11.108], [-2.244, 6.83, -11.09], [-2.256, 11.131, -11.109], [2.211, 6.669, -10.838], [-4.496, 11.143, -9.382], [-4.475, 6.734, -9.36], [0.04, 2.208, -9.243], [-0.06, 6.723, -9.237], [0.007, 8.975, -7.83], [-4.469, 8.94, -7.849], [0.004, -0.047, -7.831], [-0.0, 4.47, -7.808], [-2.234, 8.936, -6.376], [-6.702, 8.936, -6.376], [2.234, 4.468, -6.376], [-2.234, 4.468, -6.376], [-2.234, 6.702, -4.653], [-6.702, 6.702, -4.653], [2.234, 2.234, -4.653], [2.234, 6.702, -4.653], [0.0, 6.702, -2.929], [-4.468, 6.702, -2.929], [-4.468, 11.169, -2.929], [0.0, 2.234, -2.929], [0.0, 8.936, -1.464], [-4.468, 8.936, -1.464], [0.0, 0.0, -1.464], [0.0, 4.468, -1.464], [-2.234, 8.936, -0.0], [-6.702, 8.936, -0.0], [2.234, 4.468, -0.0], [-2.234, 4.468, -0.0], [-2.234, 6.702, 1.724], [-6.702, 6.702, 1.724], [2.234, 2.234, 1.724], [2.234, 6.702, 1.724], [0.0, 6.702, 3.447], [-4.468, 6.702, 3.447], [-4.468, 11.169, 3.447], [0.0, 2.234, 3.447], [0.0, 8.936, 4.912], [-4.468, 8.936, 4.912], [0.0, 0.0, 4.912], [0.0, 4.468, 4.912], [-2.234, 8.936, 6.376], [-6.702, 8.936, 6.376], [2.234, 4.468, 6.376], [-2.234, 4.468, 6.376], [-2.217, 6.701, 8.104], [-6.594, 6.705, 8.086], [2.226, 2.234, 8.069], [2.12, 6.703, 8.09], [-4.426, 11.142, 9.716], [-0.06, 2.241, 9.737], [-4.407, 6.682, 9.908], [-0.048, 6.668, 9.953], [4.434, 4.443, 11.103], [-4.401, 8.959, 11.302], [-0.039, 8.916, 11.399], [0.004, 4.365, 11.341], [-6.763, 9.24, 12.538], [2.326, 4.264, 12.692], [-2.27, 9.521, 12.829], [-2.231, 4.149, 12.922], [1.761, 6.179, 14.472], [2.298, 2.328, 14.616], [-1.148, 8.025, 14.985], [-0.686, 5.586, 14.956], [-3.691, 8.385, 15.014], [-3.236, 5.932, 15.064], [-6.206, 8.709, 15.032], [-4.219, 10.851, 15.109], [-0.002, 3.181, 15.171], [3.196, 3.688, 16.606], [-1.462, 1.778, 16.691], [1.143, 1.279, 16.75], [-4.462, 4.712, 16.897], [-7.509, 7.665, 16.87], [-1.895, 4.338, 16.931], [-4.885, 7.276, 16.961], [0.434, 6.601, 16.96], [-2.53, 9.588, 16.996], [-3.279, 5.881, 18.892], [-6.28, 8.871, 18.828], [-0.324, 2.876, 18.76], [-3.728, 8.423, 18.951], [2.22, 2.497, 18.767], [-0.715, 5.443, 18.944], [1.87, 5.045, 18.746], [-1.169, 7.999, 18.899], [-4.194, 10.985, 18.832], [-2.542, 9.622, 20.866], [3.425, 3.644, 20.751], [0.5, 6.692, 20.806], [-7.448, 7.683, 20.804], [-1.46, 1.709, 20.748], [-4.478, 4.733, 20.859], [-1.963, 4.224, 20.802], [-4.92, 7.248, 20.879], [1.058, 1.274, 20.731], [-6.261, 8.84, 22.786], [-0.314, 2.905, 22.721], [-3.317, 5.865, 22.853], [2.228, 2.455, 22.669], [-0.751, 5.47, 22.664], [-3.695, 8.409, 22.841], [-1.144, 8.057, 22.859], [-4.141, 10.934, 22.782], [1.808, 5.014, 22.709]]}, "structure_relaxed_in_r2scan": {"lattice_angstrom": [[4.468, 4.468, 0.0], [-8.936, 8.936, 0.0], [-3.99, 3.962, 41.567]], "species": ["Ga", "Ga", "Ga", "Ga", "Pt", "Pt", "Ga", "Pt", "Ga", "Ga", "Ga", "Ga", "Ga", "Pt", "Pt", "Ga", "Pt", "Ga", "Te", "Te", "Te", "Te", "Cd", "Cd", "Cd", "Cd", "Te", "Te", "Te", "Te", "Zn", "Zn", "Zn", "Zn", "Te", "Te", "Te", "Te", "Cd", "Cd", "Cd", "Cd", "Te", "Te", "Te", "Te", "Zn", "Zn", "Zn", "Zn", "Te", "Te", "Te", "Te", "Cd", "Cd", "Cd", "Cd", "Te", "Te", "Te", "Te", "Zn", "Zn", "Zn", "Zn", "Te", "Te", "Te", "Te", "Cd", "Cd", "Cd", "Cd", "Te", "Te", "Te", "Te", "Zn", "Zn", "Zn", "Zn", "Te", "Te", "Te", "Te", "Ga", "Pt", "Ga", "Pt", "Pt", "Ga", "Ga", "Ga", "Ga", "Ga", "Pt", "Ga", "Pt", "Pt", "Ga", "Ga", "Ga", "Ga", "Ga", "Ga", "Ga", "Pt", "Pt", "Pt", "Ga", "Ga", "Ga", "Ga", "Ga", "Ga", "Pt", "Pt", "Pt", "Ga", "Ga", "Ga", "Ga", "Ga", "Ga", "Pt", "Pt", "Pt", "Ga", "Ga", "Ga"], "cartesian_positions_angstrom": [[-1.562, 8.63, -16.98], [-4.5, 11.628, -16.948], [-3.865, 6.249, -16.933], [-6.794, 9.261, -16.926], [-3.478, 3.66, -16.828], [-6.421, 6.68, -16.852], [-0.928, 3.351, -16.708], [-0.414, 0.783, -16.673], [1.508, 5.469, -16.607], [1.023, 2.231, -15.16], [-0.307, 6.912, -15.109], [-2.396, 4.951, -14.989], [-5.21, 7.968, -15.06], [-2.762, 7.46, -15.034], [-5.527, 10.489, -15.002], [-3.096, 10.004, -14.924], [0.158, 4.513, -14.624], [3.999, 3.975, -14.465], [-6.978, 8.904, -12.894], [-1.578, 8.958, -12.802], [2.088, 4.57, -12.702], [-1.816, 4.395, -12.516], [2.144, 2.222, -11.113], [-2.254, 6.814, -11.105], [-2.278, 11.132, -11.084], [2.193, 6.654, -10.832], [-4.519, 11.145, -9.376], [-4.477, 6.728, -9.36], [0.027, 2.206, -9.237], [-0.075, 6.726, -9.232], [0.005, 8.979, -7.839], [-4.47, 8.936, -7.859], [0.003, -0.052, -7.839], [-0.001, 4.471, -7.818], [-2.234, 8.936, -6.376], [-6.702, 8.936, -6.376], [2.234, 4.468, -6.376], [-2.234, 4.468, -6.376], [-2.234, 6.702, -4.653], [-6.702, 6.702, -4.653], [2.234, 2.234, -4.653], [2.234, 6.702, -4.653], [0.0, 6.702, -2.929], [-4.468, 6.702, -2.929], [-4.468, 11.169, -2.929], [0.0, 2.234, -2.929], [0.0, 8.936, -1.464], [-4.468, 8.936, -1.464], [0.0, 0.0, -1.464], [0.0, 4.468, -1.464], [-2.234, 8.936, 0.0], [-6.702, 8.936, 0.0], [2.234, 4.468, 0.0], [-2.234, 4.468, 0.0], [-2.234, 6.702, 1.724], [-6.702, 6.702, 1.724], [2.234, 2.234, 1.724], [2.234, 6.702, 1.724], [0.0, 6.702, 3.447], [-4.468, 6.702, 3.447], [-4.468, 11.169, 3.447], [0.0, 2.234, 3.447], [0.0, 8.936, 4.912], [-4.468, 8.936, 4.912], [0.0, 0.0, 4.912], [0.0, 4.468, 4.912], [-2.234, 8.936, 6.376], [-6.702, 8.936, 6.376], [2.234, 4.468, 6.376], [-2.234, 4.468, 6.376], [-2.222, 6.701, 8.119], [-6.603, 6.706, 8.099], [2.227, 2.234, 8.084], [2.125, 6.703, 8.102], [-4.426, 11.143, 9.722], [-0.055, 2.232, 9.739], [-4.417, 6.687, 9.9], [-0.042, 6.652, 9.936], [4.429, 4.44, 11.131], [-4.399, 8.959, 11.306], [-0.034, 8.9, 11.381], [0.001, 4.356, 11.344], [-6.759, 9.244, 12.552], [2.319, 4.286, 12.707], [-2.257, 9.496, 12.793], [-2.241, 4.174, 12.896], [1.749, 6.196, 14.488], [2.286, 2.349, 14.632], [-1.162, 8.027, 14.971], [-0.678, 5.599, 15.024], [-3.694, 8.378, 15.061], [-3.196, 5.925, 15.091], [-6.206, 8.744, 15.04], [-4.248, 10.834, 15.135], [0.007, 3.216, 15.186], [3.233, 3.704, 16.622], [-1.446, 1.783, 16.698], [1.12, 1.271, 16.734], [-4.483, 4.716, 16.882], [-7.505, 7.654, 16.868], [-1.903, 4.339, 16.952], [-4.908, 7.276, 16.964], [0.462, 6.63, 16.97], [-2.536, 9.572, 17.016], [-3.308, 5.857, 18.898], [-6.267, 8.87, 18.823], [-0.298, 2.903, 18.728], [-3.709, 8.409, 18.956], [2.219, 2.48, 18.73], [-0.737, 5.457, 18.944], [1.848, 5.02, 18.702], [-1.15, 8.027, 18.915], [-4.2, 10.961, 18.819], [-2.55, 9.618, 20.895], [3.42, 3.636, 20.705], [0.51, 6.699, 20.797], [-7.451, 7.682, 20.798], [-1.454, 1.704, 20.679], [-4.485, 4.734, 20.919], [-1.974, 4.215, 20.799], [-4.924, 7.243, 20.887], [1.056, 1.273, 20.714], [-6.258, 8.856, 22.778], [-0.333, 2.88, 22.7], [-3.287, 5.896, 22.866], [2.219, 2.48, 22.653], [-0.732, 5.453, 22.651], [-3.711, 8.413, 22.86], [-1.171, 8.038, 22.893], [-4.162, 10.932, 22.78], [1.838, 5.039, 22.681]]}}, {"contact_face": "(100)", "contact_strains_percent": [6.5, 6.5], "area_angstrom2": 39.9, "formula": "Cd8Ga20Pt12Te18Zn8", "electron_barrier_eV": 0.69, "hole_barrier_eV": 0.79, "interface_energy_J_per_m2": 0.63, "k_mesh": [4, 4, 1], "largest_force_eV_per_angstrom": 0.08, "relaxation_settled": true, "thickest_mixed_layer_angstrom": 0.0, "contact_atoms": 32, "contact_atoms_over_3.6_angstrom_from_the_semiconductors": 24, "structure_from_the_learned_potential": {"lattice_angstrom": [[4.468, 4.468, 0.0], [-4.468, 4.468, 0.0], [-4.434, 0.006, 42.304]], "species": ["Pt", "Pt", "Ga", "Ga", "Ga", "Ga", "Pt", "Pt", "Te", "Te", "Cd", "Cd", "Te", "Te", "Zn", "Zn", "Te", "Te", "Cd", "Cd", "Te", "Te", "Zn", "Zn", "Te", "Te", "Cd", "Cd", "Te", "Te", "Zn", "Zn", "Te", "Te", "Cd", "Cd", "Te", "Te", "Zn", "Zn", "Te", "Te", "Pt", "Pt", "Ga", "Ga", "Ga", "Ga", "Pt", "Pt", "Ga", "Ga", "Ga", "Ga", "Pt", "Pt", "Ga", "Ga", "Ga", "Ga", "Pt", "Pt", "Ga", "Ga", "Ga", "Ga"], "cartesian_positions_angstrom": [[-2.222, 6.707, -17.06], [-2.222, 2.239, -17.06], [-2.222, 4.472, -15.697], [2.245, 4.472, -15.697], [0.011, 2.238, -15.626], [0.012, 6.706, -15.626], [-4.459, 4.473, -14.398], [0.008, 4.473, -14.398], [-2.225, 4.478, -12.757], [2.243, 4.478, -12.757], [-2.233, 6.713, -11.029], [2.235, 6.713, -11.028], [0.001, 2.236, -9.309], [0.0, 6.704, -9.309], [0.001, 0.002, -7.84], [0.001, 4.469, -7.84], [2.234, 4.468, -6.376], [-2.234, 4.468, -6.376], [2.234, 2.234, -4.653], [2.234, 6.702, -4.653], [0.0, 6.702, -2.929], [0.0, 2.234, -2.929], [0.0, 0.0, -1.464], [0.0, 4.468, -1.464], [2.234, 4.468, -0.0], [-2.234, 4.468, -0.0], [2.234, 2.234, 1.724], [2.234, 6.702, 1.724], [0.0, 6.702, 3.447], [0.0, 2.234, 3.447], [0.0, 0.0, 4.912], [0.0, 4.468, 4.912], [2.234, 4.468, 6.376], [-2.234, 4.468, 6.376], [2.241, 2.234, 8.097], [2.241, 6.702, 8.096], [0.004, 2.228, 9.832], [0.007, 6.698, 9.832], [4.464, 4.463, 11.278], [-0.004, 4.463, 11.276], [2.229, 4.461, 12.745], [-2.237, 4.458, 12.746], [-2.223, 2.224, 14.385], [-2.223, 6.692, 14.383], [0.01, 2.24, 15.601], [0.01, 6.708, 15.601], [2.268, 4.46, 15.687], [-2.2, 4.46, 15.686], [0.036, 4.473, 17.051], [-4.432, 4.473, 17.051], [0.042, 6.707, 18.408], [0.042, 2.24, 18.408], [2.27, 4.477, 18.424], [-2.198, 4.477, 18.424], [-2.193, 2.243, 19.775], [-2.193, 6.71, 19.775], [-2.189, 4.477, 21.145], [2.279, 4.477, 21.145], [0.042, 2.246, 21.145], [0.042, 6.713, 21.145], [0.043, 4.478, 22.516], [-4.425, 4.478, 22.516], [0.046, 6.713, 23.88], [0.046, 2.245, 23.88], [2.278, 4.479, 23.869], [-2.19, 4.479, 23.869]]}, "structure_relaxed_in_r2scan": {"lattice_angstrom": [[4.468, 4.468, 0.0], [-4.468, 4.468, 0.0], [-4.431, 0.007, 42.213]], "species": ["Pt", "Pt", "Ga", "Ga", "Ga", "Ga", "Pt", "Pt", "Te", "Te", "Cd", "Cd", "Te", "Te", "Zn", "Zn", "Te", "Te", "Cd", "Cd", "Te", "Te", "Zn", "Zn", "Te", "Te", "Cd", "Cd", "Te", "Te", "Zn", "Zn", "Te", "Te", "Cd", "Cd", "Te", "Te", "Zn", "Zn", "Te", "Te", "Pt", "Pt", "Ga", "Ga", "Ga", "Ga", "Pt", "Pt", "Ga", "Ga", "Ga", "Ga", "Pt", "Pt", "Ga", "Ga", "Ga", "Ga", "Pt", "Pt", "Ga", "Ga", "Ga", "Ga"], "cartesian_positions_angstrom": [[-2.225, 6.706, -17.026], [-2.225, 2.238, -17.027], [-2.224, 4.472, -15.681], [2.244, 4.472, -15.681], [0.009, 2.239, -15.662], [0.009, 6.707, -15.662], [-4.458, 4.473, -14.396], [0.01, 4.473, -14.396], [-2.225, 4.475, -12.755], [2.243, 4.475, -12.755], [-2.232, 6.709, -11.032], [2.235, 6.709, -11.032], [0.002, 2.236, -9.302], [0.002, 6.703, -9.302], [0.0, 0.001, -7.841], [0.0, 4.469, -7.841], [2.234, 4.468, -6.376], [-2.234, 4.468, -6.376], [2.234, 2.234, -4.653], [2.234, 6.702, -4.653], [0.0, 6.702, -2.929], [0.0, 2.234, -2.929], [0.0, 0.0, -1.464], [0.0, 4.468, -1.464], [2.234, 4.468, 0.0], [-2.234, 4.468, 0.0], [2.234, 2.234, 1.724], [2.234, 6.702, 1.724], [0.0, 6.702, 3.447], [0.0, 2.234, 3.447], [0.0, 0.0, 4.912], [0.0, 4.468, 4.912], [2.234, 4.468, 6.376], [-2.234, 4.468, 6.376], [2.237, 2.234, 8.106], [2.237, 6.702, 8.106], [0.003, 2.231, 9.837], [0.002, 6.698, 9.837], [4.465, 4.464, 11.298], [-0.003, 4.464, 11.298], [2.233, 4.463, 12.761], [-2.235, 4.464, 12.761], [-2.218, 2.23, 14.404], [-2.218, 6.698, 14.404], [0.016, 2.234, 15.67], [0.016, 6.702, 15.67], [2.263, 4.464, 15.692], [-2.204, 4.464, 15.692], [0.031, 4.468, 17.041], [-4.436, 4.468, 17.041], [0.035, 6.702, 18.434], [0.035, 2.234, 18.434], [2.266, 4.475, 18.42], [-2.202, 4.475, 18.42], [-2.198, 2.241, 19.76], [-2.198, 6.708, 19.76], [-2.192, 4.474, 21.114], [2.276, 4.474, 21.114], [0.036, 2.244, 21.118], [0.036, 6.712, 21.118], [0.042, 4.478, 22.471], [-4.426, 4.478, 22.471], [0.045, 6.712, 23.798], [0.044, 2.244, 23.798], [2.275, 4.479, 23.809], [-2.192, 4.479, 23.809]]}}, {"contact_face": "(100)", "contact_strains_percent": [-4.8, -4.8], "area_angstrom2": 79.8, "formula": "Cd16Ga40Pt24Te37Zn16", "electron_barrier_eV": 0.84, "hole_barrier_eV": 0.64, "interface_energy_J_per_m2": 0.89, "rough_electron_barriers_at_the_semiconductors_upper_and_lower_faces_from_the_field_in_its_middle_eV": [0.69, 0.99], "k_mesh": [4, 4, 1], "largest_force_eV_per_angstrom": 0.071, "relaxation_settled": true, "thickest_mixed_layer_angstrom": 0.0, "contact_atoms": 64, "contact_atoms_over_3.6_angstrom_from_the_semiconductors": 42, "structure_from_the_learned_potential": {"lattice_angstrom": [[8.936, -0.0, 0.0], [-0.0, 8.936, 0.0], [4.473, 2.24, 41.52]], "species": ["Pt", "Pt", "Pt", "Pt", "Pt", "Ga", "Ga", "Ga", "Ga", "Ga", "Ga", "Ga", "Ga", "Ga", "Ga", "Pt", "Pt", "Pt", "Pt", "Te", "Te", "Te", "Te", "Te", "Cd", "Cd", "Cd", "Cd", "Te", "Te", "Te", "Te", "Zn", "Zn", "Zn", "Zn", "Te", "Te", "Te", "Te", "Cd", "Cd", "Cd", "Cd", "Te", "Te", "Te", "Te", "Zn", "Zn", "Zn", "Zn", "Te", "Te", "Te", "Te", "Cd", "Cd", "Cd", "Cd", "Te", "Te", "Te", "Te", "Zn", "Zn", "Zn", "Zn", "Te", "Te", "Te", "Te", "Cd", "Cd", "Cd", "Cd", "Te", "Te", "Te", "Te", "Zn", "Zn", "Zn", "Zn", "Te", "Te", "Te", "Te", "Pt", "Pt", "Pt", "Pt", "Pt", "Ga", "Ga", "Ga", "Ga", "Ga", "Ga", "Ga", "Ga", "Ga", "Ga", "Pt", "Pt", "Pt", "Pt", "Pt", "Ga", "Ga", "Ga", "Ga", "Ga", "Ga", "Ga", "Ga", "Ga", "Ga", "Pt", "Pt", "Pt", "Pt", "Pt", "Ga", "Ga", "Ga", "Ga", "Ga", "Ga", "Ga", "Ga", "Ga", "Ga"], "cartesian_positions_angstrom": [[5.307, 0.41, -17.595], [3.613, 4.062, -17.593], [7.123, 5.916, -17.554], [1.803, 7.491, -17.556], [-0.01, 2.236, -17.451], [3.529, 8.53, -16.013], [5.396, 4.88, -16.015], [8.028, 4.095, -15.987], [6.338, 7.69, -15.952], [2.586, 5.718, -15.952], [7.073, 1.364, -15.979], [0.895, 0.377, -15.992], [1.846, 3.111, -15.984], [4.459, 2.236, -15.94], [-0.003, 6.704, -15.806], [6.257, 3.141, -14.45], [2.655, 1.336, -14.451], [0.848, 4.805, -14.37], [8.078, 8.606, -14.372], [4.461, 6.706, -14.194], [6.125, 0.556, -12.75], [2.804, 3.908, -12.759], [7.592, 4.673, -12.655], [1.333, 8.729, -12.652], [6.732, 7.057, -11.225], [2.219, 6.36, -11.226], [2.077, 1.971, -10.897], [6.858, 2.5, -10.893], [4.472, 6.698, -9.456], [8.939, 6.699, -9.374], [4.466, 2.232, -9.32], [0.001, 2.233, -9.085], [0.006, -0.086, -7.802], [-0.004, 4.549, -7.801], [4.474, -0.028, -7.888], [4.463, 4.491, -7.888], [6.702, 8.936, -6.376], [6.702, 4.468, -6.376], [2.234, -0.0, -6.376], [2.234, 4.468, -6.376], [6.702, 6.702, -4.653], [6.702, 2.234, -4.653], [2.234, 6.702, -4.653], [2.234, 2.234, -4.653], [8.936, 6.702, -2.929], [-0.0, 2.234, -2.929], [4.468, 6.702, -2.929], [4.468, 2.234, -2.929], [0.0, 0.0, -1.464], [-0.0, 4.468, -1.464], [4.468, -0.0, -1.464], [4.468, 4.468, -1.464], [6.702, 8.936, -0.0], [6.702, 4.468, -0.0], [2.234, -0.0, -0.0], [2.234, 4.468, -0.0], [6.702, 6.702, 1.724], [6.702, 2.234, 1.724], [2.234, 6.702, 1.724], [2.234, 2.234, 1.724], [8.936, 6.702, 3.447], [-0.0, 2.234, 3.447], [4.468, 6.702, 3.447], [4.468, 2.234, 3.447], [0.0, 0.0, 4.912], [-0.0, 4.468, 4.912], [4.468, -0.0, 4.912], [4.468, 4.468, 4.912], [6.702, 8.936, 6.376], [6.702, 4.468, 6.376], [2.234, -0.0, 6.376], [2.234, 4.468, 6.376], [6.754, 6.703, 8.114], [6.734, 2.218, 8.081], [2.216, 6.718, 8.08], [2.198, 2.233, 8.114], [4.485, 2.184, 9.787], [4.461, 6.727, 9.786], [0.042, 6.728, 9.879], [8.905, 2.2, 9.877], [4.472, 4.454, 11.175], [4.477, 8.92, 11.305], [8.934, 4.464, 11.298], [0.006, 8.93, 11.447], [2.328, 3.832, 12.589], [6.605, 5.1, 12.589], [6.693, 0.491, 12.897], [2.253, 8.435, 12.903], [5.743, 7.177, 14.31], [3.2, 1.761, 14.311], [1.887, 5.727, 14.385], [7.067, 3.222, 14.395], [0.007, 8.944, 14.658], [0.011, 4.474, 15.585], [4.476, 8.941, 15.59], [3.818, 6.376, 15.821], [5.128, 2.569, 15.815], [6.334, 5.208, 15.823], [2.619, 3.741, 15.815], [7.901, 1.747, 16.16], [1.054, 7.202, 16.154], [7.21, 7.963, 16.155], [1.737, 0.987, 16.159], [4.472, 4.47, 17.389], [8.146, 6.031, 17.505], [0.806, 2.919, 17.511], [5.98, 0.745, 17.554], [2.97, 8.204, 17.555], [6.248, 5.286, 19.075], [2.702, 3.664, 19.084], [7.937, 1.771, 19.021], [4.476, 8.945, 19.447], [1.012, 7.18, 19.017], [1.796, 1.031, 19.083], [7.154, 7.915, 19.08], [3.643, 6.249, 19.047], [0.004, 4.475, 19.364], [5.307, 2.698, 19.05], [7.057, 3.511, 20.751], [3.564, 1.935, 20.77], [0.003, 8.941, 20.588], [5.378, 7.014, 20.767], [1.883, 5.445, 20.75], [3.6, 6.296, 22.459], [0.003, 4.478, 22.319], [5.344, 2.659, 22.461], [1.764, 0.925, 22.252], [7.18, 8.026, 22.25], [8.025, 1.735, 22.29], [4.472, 8.942, 22.331], [0.915, 7.216, 22.295], [6.273, 5.302, 22.421], [2.664, 3.649, 22.418]]}, "structure_relaxed_in_r2scan": {"lattice_angstrom": [[8.936, 0.0, 0.0], [0.0, 8.936, 0.0], [4.48, 2.239, 41.588]], "species": ["Pt", "Pt", "Pt", "Pt", "Pt", "Ga", "Ga", "Ga", "Ga", "Ga", "Ga", "Ga", "Ga", "Ga", "Ga", "Pt", "Pt", "Pt", "Pt", "Te", "Te", "Te", "Te", "Te", "Cd", "Cd", "Cd", "Cd", "Te", "Te", "Te", "Te", "Zn", "Zn", "Zn", "Zn", "Te", "Te", "Te", "Te", "Cd", "Cd", "Cd", "Cd", "Te", "Te", "Te", "Te", "Zn", "Zn", "Zn", "Zn", "Te", "Te", "Te", "Te", "Cd", "Cd", "Cd", "Cd", "Te", "Te", "Te", "Te", "Zn", "Zn", "Zn", "Zn", "Te", "Te", "Te", "Te", "Cd", "Cd", "Cd", "Cd", "Te", "Te", "Te", "Te", "Zn", "Zn", "Zn", "Zn", "Te", "Te", "Te", "Te", "Pt", "Pt", "Pt", "Pt", "Pt", "Ga", "Ga", "Ga", "Ga", "Ga", "Ga", "Ga", "Ga", "Ga", "Ga", "Pt", "Pt", "Pt", "Pt", "Pt", "Ga", "Ga", "Ga", "Ga", "Ga", "Ga", "Ga", "Ga", "Ga", "Ga", "Pt", "Pt", "Pt", "Pt", "Pt", "Ga", "Ga", "Ga", "Ga", "Ga", "Ga", "Ga", "Ga", "Ga", "Ga"], "cartesian_positions_angstrom": [[5.298, 0.431, -17.616], [3.625, 4.039, -17.616], [7.139, 5.875, -17.574], [1.787, 7.53, -17.575], [-0.005, 2.234, -17.512], [3.515, 8.552, -16.034], [5.409, 4.854, -16.037], [8.06, 4.072, -16.001], [6.357, 7.698, -16.0], [2.568, 5.708, -16.0], [7.074, 1.378, -15.996], [0.864, 0.398, -16.001], [1.85, 3.092, -15.997], [4.461, 2.235, -15.91], [-0.005, 6.703, -15.816], [6.284, 3.163, -14.456], [2.638, 1.309, -14.455], [0.871, 4.807, -14.39], [8.054, 8.598, -14.39], [4.462, 6.703, -14.248], [6.114, 0.514, -12.712], [2.814, 3.95, -12.718], [7.61, 4.664, -12.645], [1.315, 8.739, -12.643], [6.725, 7.046, -11.205], [2.215, 6.359, -11.209], [2.079, 1.976, -10.898], [6.857, 2.491, -10.899], [4.469, 6.7, -9.438], [8.937, 6.7, -9.372], [4.468, 2.233, -9.317], [-0.0, 2.233, -9.086], [0.006, -0.084, -7.804], [-0.006, 4.549, -7.804], [4.474, -0.02, -7.886], [4.461, 4.485, -7.886], [6.702, 8.936, -6.376], [6.702, 4.468, -6.376], [2.234, 0.0, -6.376], [2.234, 4.468, -6.376], [6.702, 6.702, -4.653], [6.702, 2.234, -4.653], [2.234, 6.702, -4.653], [2.234, 2.234, -4.653], [8.936, 6.702, -2.929], [0.0, 2.234, -2.929], [4.468, 6.702, -2.929], [4.468, 2.234, -2.929], [0.0, 0.0, -1.464], [0.0, 4.468, -1.464], [4.468, 0.0, -1.464], [4.468, 4.468, -1.464], [6.702, 8.936, 0.0], [6.702, 4.468, 0.0], [2.234, 0.0, 0.0], [2.234, 4.468, 0.0], [6.702, 6.702, 1.724], [6.702, 2.234, 1.724], [2.234, 6.702, 1.724], [2.234, 2.234, 1.724], [8.936, 6.702, 3.447], [0.0, 2.234, 3.447], [4.468, 6.702, 3.447], [4.468, 2.234, 3.447], [0.0, 0.0, 4.912], [0.0, 4.468, 4.912], [4.468, 0.0, 4.912], [4.468, 4.468, 4.912], [6.702, 8.936, 6.376], [6.702, 4.468, 6.376], [2.234, 0.0, 6.376], [2.234, 4.468, 6.376], [6.732, 6.702, 8.11], [6.747, 2.219, 8.074], [2.197, 6.717, 8.073], [2.215, 2.234, 8.111], [4.506, 2.196, 9.777], [4.438, 6.724, 9.773], [0.026, 6.728, 9.858], [8.919, 2.2, 9.858], [4.472, 4.46, 11.196], [4.476, 8.924, 11.27], [8.937, 4.463, 11.286], [0.005, 8.93, 11.422], [2.322, 3.818, 12.585], [6.62, 5.117, 12.584], [6.697, 0.473, 12.876], [2.251, 8.457, 12.88], [5.686, 7.194, 14.289], [3.262, 1.746, 14.289], [1.874, 5.646, 14.428], [7.083, 3.303, 14.435], [0.007, 8.94, 14.572], [0.011, 4.475, 15.781], [4.475, 8.939, 15.663], [3.791, 6.366, 15.835], [5.16, 2.577, 15.831], [6.307, 5.252, 15.825], [2.644, 3.693, 15.82], [7.959, 1.759, 16.116], [0.995, 7.185, 16.114], [7.174, 8.042, 16.082], [1.776, 0.902, 16.084], [4.475, 4.47, 17.417], [8.038, 6.159, 17.489], [0.915, 2.788, 17.489], [6.041, 0.833, 17.551], [2.91, 8.112, 17.552], [6.248, 5.315, 19.124], [2.703, 3.631, 19.126], [7.989, 1.794, 19.04], [4.475, 8.941, 19.367], [0.962, 7.154, 19.041], [1.8, 0.954, 19.107], [7.15, 7.993, 19.108], [3.635, 6.243, 19.128], [0.008, 4.474, 19.2], [5.315, 2.7, 19.13], [7.12, 3.546, 20.756], [3.527, 1.87, 20.796], [0.007, 8.941, 20.653], [5.422, 7.076, 20.794], [1.831, 5.401, 20.756], [3.602, 6.272, 22.422], [0.007, 4.475, 22.352], [5.345, 2.676, 22.421], [1.763, 0.914, 22.348], [7.185, 8.034, 22.347], [8.024, 1.755, 22.321], [4.474, 8.941, 22.365], [0.924, 7.192, 22.322], [6.274, 5.309, 22.434], [2.674, 3.637, 22.435]]}}], "notes_on_the_results": {"notes": ["in cells 1, 2 and 3 the two interfaces together are rich in the semiconductor's anions, as the search could choose among a face's endings and add atoms; a real contact with fewer to draw on could have another barrier", "the search could add or remove atoms at the chemical potentials given, as if from a reservoir, and the interface energy includes what that gained; had the two crystals been their only source, with pure elements left over or the alloy's proportions shifted, the same cells would give 1.28 J/m², or less if those elements reacted in turn", "along (001) this ordered alloy is a stack of pure planes, and the search tried only three of each face's four endings, so which parent compound's layer meets the contact, and a surplus of up to a plane, may come from that limit or from only a slight preference"]}, "run_times": ["structure search with the learned potential PET-MAD, 3 runs (66 to 133 atoms): 279 to 570 s each on 16 vCPUs (Intel Xeon).", "r²SCAN relaxation of a contact's cell in our DFT code, 2 runs (131 to 133 atoms): 77 to 203 s each on 32 vCPUs (AMD EPYC).", "r²SCAN single point of a contact's cell in our DFT code, 2 runs (131 to 133 atoms): 75 to 151 s each on 32 vCPUs (AMD EPYC).", "r²SCAN single point of the bulk semiconductor in our DFT code (4 atoms): 4 s on 16 vCPUs (AMD EPYC).", "r²SCAN single points of the bulk references in our DFT code, 5 runs (2 to 4 atoms): 4 to 9 s each on 8 vCPUs (AMD EPYC, Intel Xeon).", "r²SCAN single points of the bulk references in our DFT code, 2 runs (1 to 4 atoms): 4 to 7 s each on 16 vCPUs (AMD EPYC).", "r²SCAN relaxation of a contact's cell in our DFT code (66 atoms): 41 s on 16 vCPUs (AMD EPYC).", "r²SCAN single point of a contact's cell in our DFT code (66 atoms): 63 s on 16 vCPUs (AMD EPYC)."]}